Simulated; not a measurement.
{"formula": "ScV2O4", "space_group": "I4_1/amd", "property": "magnetic ground state among collinear orders", "method": {"name": "r²SCAN", "program": "dft", "known_error": "On oxides and halides that come out as metals without a U in our tests, it told rightly whether a magnet has a net moment or is an antiferromagnet in 25 of 44, and gave moments to 32 of 38 that have no magnetic order. Its competing phases and elements may have used any of our builds. Put on one zero, their energies agreed within 0.13 meV per atom in nine of ten, but about one magnetic run in fifty ended in another state."}, "notes": ["The moments are spins alone, and a site's is that within a sphere whose radius is about 0.4 of its atom's shortest bond.", "Plain r²SCAN's moments in the antiferromagnetic metals that we tested were about right where the measured ones are large, but 1 to 2 μB too high where those are about 2 μB or less. Plain r²SCAN also gives moments, small or large, to many metals that have no magnetic order.", "Without a U, r²SCAN can turn an insulating oxide or halide with moments into a metal."], "caution": "Some of these results are doubtful; see the notes after them.", "values": {"magnetic_order": "antiferromagnetic", "kind_of_order_is_decided_in_this_method": true, "net_moment_μB_per_formula_unit": 0.0, "site_moments_μB": {"V": [1.8, -1.8]}, "list_of_orders": [{"order": "the ground state's order (spins opposed in none of the V–V pairs at 2.98 Å, all at 3.07 Å and none at 5.36 Å)", "energy_meV_per_magnetic_atom": -107}, {"order": "spins opposed in half of the V–V pairs at 2.98 Å, 3/4 at 3.07 Å and half at 5.36 Å", "energy_meV_per_magnetic_atom": -74}, {"order": "spins opposed in all of the V–V pairs at 2.98 Å, half at 3.07 Å and all at 5.36 Å", "energy_meV_per_magnetic_atom": -64}, {"order": "spins opposed in none of the V–V pairs at 2.98 Å, half at 3.07 Å and all at 5.36 Å", "energy_meV_per_magnetic_atom": -58}, {"order": "parallel spins", "energy_meV_per_magnetic_atom": 0}]}, "structure": {"origin_choice": 2, "cell": {"a": 5.984, "c": 8.796}, "sites": [["Sc", "4a", 0, 0.75, 0.125], ["V", "8d", 0, 0, 0.5], ["O", "16h", 0, 0.0138, 0.2616]], "relaxed_in": "r²SCAN", "starting_structure": "a calculated one from the Open Quantum Materials Database"}, "ground_state": {"method": "r²SCAN", "program": "dft", "energy_above_hull_meV_per_atom": 34}, "notes_on_the_results": {"notes": ["By their coarse meshes of k-points, the list's energies can be several meV off.", "Spins are parallel out to 2.99 Å, and opposed in all of the V–V pairs at 3.05 Å. The spins form alternating (001) layers, 2.2 Å apart.", "This is the lowest state found from nine collinear starts. The list's distances and energies, per V, are from rougher runs with fewer k-points, on the structure relaxed from parallel spins. With the two compared states relaxed and with the full k-points, this state lies 115 meV per V below parallel spins. The list leaves out further states, from −37 up."]}}